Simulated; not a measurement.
{"step": "COOH* → CO* + OH*", "face": "Mo(111)", "about": "Part of a network of reactions for the thermal atomic layer deposition of Mo on itself. The slab was cut from the crystal at rev-vdW-DF2's lattice (a = 3.149 Å), and is 9.7 Å thick, with its lowest 50% of atoms held. In rev-vdW-DF2 its surface energy is 8% above that of the lowest face that was tried, (110). In rev-vdW-DF2's tests of this slab with Cl, CO and an adatom, a finer k-mesh than the energies' moved an energy of adsorption by up to 0.03 eV (1.5%), a wider cell (where the site was the same) by 0.010 eV (0.6%), and more held layers by 0.06 eV (3.7%), where the percentages are of those energies' mean size.", "method": "Plane-wave PAW DFT in our DFT code. rev-vdW-DF2 made the structures and vibrations, from starts that learned potentials proposed, and r²SCAN+rVV10, optB88-vdW and RPBE are single points on those structures. optB88-vdW is close kin to rev-vdW-DF2, so their agreement shows little, and RPBE has no dispersion, so it binds large fragments too weakly. A star marks what is adsorbed. Each fragment is alone in its cell on a clean face, where a film that grows is crowded and rough. Energies are electronic, with no zero-point energy unless they say so. The slab is Mo84, with its lowest 42 atoms held, in a cell of 1.20 nm² by 25 Å, with a dipole correction. Its k-mesh is 2×2 shifted for structures and 3×3 shifted for energies, which are extrapolated from a Gaussian smearing of 0.2 eV. Each energy had a search for lower electronic states. rev-vdW-DF2's also tested for a magnet, and the other methods have spin only where it found one. Wavenumbers are with the slab held still, so by the reduced mass the stretch of a bond to one of its atoms is too low, by up to about half where that atom is much the lighter. Reactants and products are each at their lowest found, and apart, from runs that aren't among those timed here. Atoms count as bonded within 1.22 times the sum of their covalent radii plus 0.1 Å, and hollows of different stacking aren't told apart.", "search": "The learned potential PET-MAD began 18 scans and 40 guesses with the bonds half made, and refined the lowest, which it also tried at 24 other places. Another learned potential climbed from 32 copies of the lowest tops. DFT tried 1 of the lowest paths, and a lower one may exist. Moves between sites and conformers are taken to be faster than the step. One calculator jumped between all these structures, which is the likely cause of any warning on its trajectory's energy.", "known_errors": ["Against 15 barriers of small molecules on Ru, Rh, Ir and NiAl, derived from measurements (three are those of functionals that match molecular beams, one of them RPBE), the mean absolute error was 0.41 eV (46% of the mean size) in rev-vdW-DF2, 0.50 (55%) in r²SCAN+rVV10, 0.35 (39%) in optB88-vdW and 0.16 (18%) in RPBE. On average rev-vdW-DF2 put the 7 from the gas 0.56 eV (77%) too low, the 5 splittings on the surface 0.29 eV (31%) too low and the 3 recombinations 0.28 eV (22%) too high. In rev-vdW-DF2, 29 differences between them of over 0.2 eV (0.87 on average) were 58% off, and 86% had the right sign. So rev-vdW-DF2 missed our pass mark (0.2 eV and 25%, with differences under 50% off and 85% right in sign). RPBE met it. Trends between faces are barely tested. No measured case had a halogen, a precursor or a large ligand, or was on Mo or a silicide.", "A random 162 steps were searched again on PET-MAD alone, about three times as hard and from another seed. In rev-vdW-DF2 its top was over 0.1 eV lower (about 14% of a typical barrier) in 24, and that much higher in 11. Only 10 of the lower ones were converged saddles that lead to the products, and those were at most 0.5 eV lower.", "As a test of the program alone, VASP made r²SCAN+rVV10 single points on the same structures for 1099 steps of smaller fragments without spin. Its barriers differed from our DFT code's by a mean 0.004 eV (0.6% of their mean size), and by at most 0.03."], "outcome": "The top is a saddle that was converged on DFT's forces, with a negative curvature along its mode. DFT relaxations from its two sides gave the structures before and after it. Those could stop at 0.05 eV/Å, so either may be a shelf and no true minimum.", "top_above_the_reactants_eV": {"rev-vdW-DF2": 0.19, "r²SCAN+rVV10": 0.22, "optB88-vdW": 0.16, "RPBE": 0.16, "range": "0.06 eV, 33% of their mean size (0.06 eV without RPBE)"}, "reaction_energy_eV": {"rev-vdW-DF2": -1.03, "r²SCAN+rVV10": -1.06, "optB88-vdW": -1.01, "RPBE": -0.93, "range": "0.13 eV, 13% of their mean size (0.05 eV without RPBE)", "signs": "agree"}, "rates": {"about": "By transition-state theory, at kT/h over the highest in free energy of the top and the two sides, with no tunnelling, diffusion or count of equivalent paths. Where two fragments meet, a constant is per site, and is to be multiplied by both coverages. The adsorbate's atoms vibrate harmonically on a rigid slab, with imaginary modes and those under 50 cm⁻¹ raised to that, which understates the entropy of what is loosely bound.", "°C": [200, 300, 400], "forward": {"rev-vdW-DF2_zero_point_change_to_the_top_eV": -0.06, "rev-vdW-DF2_prefactor_over_the_top_at_300_°C_per_s": "1.1e+13", "log10_rate_constant_per_s": {"rev-vdW-DF2": [11.6, 11.9, 12.1], "r²SCAN+rVV10": [11.2, 11.6, 11.8], "optB88-vdW": [11.9, 12.1, 12.3], "RPBE": [11.9, 12.2, 12.4], "range": [0.7, 0.6, 0.6], "range_without_RPBE": [0.7, 0.5, 0.5]}}, "backward": {"rev-vdW-DF2_zero_point_change_to_the_top_eV": 0.02, "rev-vdW-DF2_prefactor_over_the_top_at_300_°C_per_s": "5.7e+12", "log10_rate_constant_per_s": {"rev-vdW-DF2": [-0.4, 1.9, 3.5], "r²SCAN+rVV10": [-1.1, 1.3, 3.0], "optB88-vdW": [0.1, 2.4, 3.9], "RPBE": [1.0, 3.1, 4.5], "range": [2.1, 1.8, 1.5], "range_without_RPBE": [1.2, 1.1, 0.9]}}}, "in_rev-vdW-DF2": {"apart": {"COOH*": "O to 1 Mo (×2); C to 2 Mo", "CO*": "C to 4 Mo; O to 1 Mo", "OH*": "O to 2 Mo"}, "along_the_path": {"before": {"eV_against_the_top_on_the_structures_mesh": -0.18, "parting_C2–O3_Å": 1.42, "bonded": "O to 1 Mo (×2); C to 2 Mo"}, "top": {"eV_against_the_top_on_the_structures_mesh": 0.0, "parting_C2–O3_Å": 1.78, "bonded": "O to 1 Mo (×2); C to 2 Mo"}, "after": {"eV_against_the_top_on_the_structures_mesh": -1.14, "parting_C2–O3_Å": 4.14, "bonded": "O to 1 Mo (×2); C to 4 Mo"}}, "at_the_top": {"bonds_to_the_slab_Å": {"O1–Mo(s)": [2.22], "C2–Mo(s)": [2.07, 2.4], "O3–Mo(s)": [2.11]}, "own_bonds_Å": {"O1–C2": 1.23, "C2–O3": 1.78, "O3–H4": 0.98}, "bader_charge_e": -0.99, "bader_charges_e": {"O1": -1.17, "C2": 0.65, "O3": -1.03, "H4": 0.55}, "work_function_eV": {"clean": 4.27, "with_it": 4.32}, "d_band_centre_of_the_bonded_atoms_when_clean_eV": -0.13, "largest_move_of_a_slab_atom_Å": 0.15, "wavenumbers_cm-1": "364i 92 98 217 326 376 399 500 559 818 1481 3592", "structure_Å": "O1 0.00 0.00 2.03; C2 -0.50 -0.83 1.27; O3 -0.25 -2.45 1.96; H4 0.58 -2.40 2.47; Mo(s) 0.64 0.95 0.12; Mo(s) -1.15 -1.02 -0.69; Mo(s) -0.23 -3.47 0.11"}}, "run_times": ["a search for a fragment's poses with the learned potential PET-MAD (88 atoms): 762 s on 16 vCPUs (Intel Xeon).", "a search for a step's saddles with the learned potential PET-MAD (88 atoms): 1,229 s on 16 vCPUs (Intel Xeon).", "rev-vdW-DF2 search for a saddle and its ends in our DFT code, with the learned potential PET-MAD choosing the steps (88 atoms): 812 s on 16 vCPUs (AMD EPYC).", "rev-vdW-DF2 relaxation of a slab in our DFT code (84 atoms): 71 s on 16 vCPUs (Intel Xeon).", "rev-vdW-DF2 single point on a slab in our DFT code, with a search for lower electronic states, 3 runs (84 to 88 atoms): 55 to 929 s each on 16 vCPUs (AMD EPYC, Intel Xeon).", "r²SCAN+rVV10 single point on a slab in our DFT code, with a search for lower electronic states, 2 runs (84 to 88 atoms): 183 to 270 s each on 16 vCPUs (AMD EPYC).", "optB88-vdW single point on a slab in our DFT code, with a search for lower electronic states, 2 runs (84 to 88 atoms): 81 to 250 s each on 16 vCPUs (Intel Xeon).", "RPBE single point on a slab in our DFT code, with a search for lower electronic states, 2 runs (84 to 88 atoms): 66 to 168 s each on 16 vCPUs (AMD EPYC, Intel Xeon).", "searches for saddles and their ends with a learned potential, and not DFT (88 atoms): 27 s on one shared H100.", "rev-vdW-DF2 force constants of an adsorbate by finite differences in our DFT code (88 atoms): 1,092 s on 16 vCPUs (Intel Xeon)."]}